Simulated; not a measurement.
{"formula": "Mg3Ag2Zn7", "space_group": "R-3m", "property": "plasma frequency and Fermi velocity", "method": {"name": "r²SCAN", "program": "The DFT code and BoltzTraP2 26.3.1", "known_error": "In our tests on 28 metals, its plasma frequencies missed the measured ones by 13% in the median and were mostly too high, most of all in the magnets Fe and FeSn, at 1.7 and 2.6 times the measured."}, "notes": ["BoltzTraP2 interpolated the bands from 826 irreducible k-points. The sums over the Fermi surface are at 300 K, without spin–orbit coupling. The plasma frequency is Drude's, unscreened. All electrons are taken to have one mean free path λ, which isn't calculated. Correlations that make electrons heavier are left out."], "structure": {"cell": {"a": 5.139, "c": 25.905}, "sites": [["Mg", "3a", 0, 0, 0], ["Mg", "6c", 0, 0, 0.1447], ["Ag", "6c", 0, 0, 0.3336], ["Zn", "3b", 0, 0, 0.5], ["Zn", "18h", 0.1649, 0.8351, 0.2465]], "relaxed_in": "r²SCAN", "starting_structure": "a calculated one from the Alexandria database"}, "values": {"plasma_frequency_eV": 5.34, "rms_fermi_velocity_1e5_m_per_s": 9.37, "resistivity_times_mean_free_path_1e-16_ohm_m2": 17.4, "lowest_plasma_frequency_eV": 4.93, "highest_plasma_frequency_eV": 6.06, "resistivity_times_mean_free_path_along_best_axis_1e-16_ohm_m2": 14.0, "resistivity_times_mean_free_path_along_worst_axis_1e-16_ohm_m2": 19.9}, "ground_state": {"method": "r²SCAN", "program": "dft", "energy_above_hull_meV_per_atom": 18, "magnetic_order": "none"}, "notes_on_the_results": {"notes": ["The plasma frequency is 4.93 eV in the ab plane and 6.06 along c, with a root mean square of 5.34. On their own k-mesh, these sums have 0.20 states per eV and atom at the Fermi level.", "The resistivity times λ is 19.9 × 10⁻¹⁶ Ω m² in the ab plane and 14.0 along c, with a harmonic mean of 17.4."]}, "run_times": {"this_property": ["r²SCAN single point with band energies (12 atoms, 256 k-points, bands at 50 k-points): 23 s on 4 vCPUs (AMD EPYC).", "r²SCAN single point with band energies, 6 runs (12 atoms, 256 k-points): from 11 s (bands at 132 k-points) to 24 s (bands at 320 k-points) on 16 vCPUs (AMD EPYC), summing to 1.9 min.", "BoltzTraP2, band interpolation and Boltzmann transport, 4 runs (12 atoms, 5 bands): from 11 s (50 irreducible k-points) to 19 s (826 irreducible k-points) on 4 vCPUs, summing to 56 s.", "Together these used 36 vCPU-minutes."]}}